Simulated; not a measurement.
{"property": "adsorption energy beyond DFT", "adsorbate": "H", "adsorbate_name": "hydrogen atom", "adsorbate_formula": "H", "surface": "bare TiN(100)", "series": ["Adsorption of single atoms on bare TiN(100), changing the element", "Adsorption of H on the bare (100) faces of cubic nitrides and carbides, changing the compound", "Adsorption of H on the metals, nitrides and oxides that meet in selective deposition, changing the surface"], "definition": "The energy of the slab with one adsorbate, less those of the relaxed clean slab and the free adsorbate, so that a negative one means binding. It has no zero-point, thermal or spin–orbit term.", "slab": "The slab was cut from the bulk crystal, with 4 atomic layers. The lowest 2 are held at the bulk's places. Its cell has 52 Ti and 52 N, and one adsorbate on one side, which is 0.86 per nm².", "structures": "A value beyond DFT is from single points on r²SCAN+rVV10's lattice and structures, and not at its own minimum. The structure with the adsorbate is the lowest found in which it stays whole, from poses that learned potentials proposed. It is bonded to 1 Ti of the surface.", "methods": {"RPA": "Exact exchange and the RPA's correlation on PBEsol's orbitals, with PAW, cutoffs of 570 eV for the orbitals and 200 eV for the response, and the DFT code's own corrections for that cutoff and for the mesh. It takes the whole slab, without spin, in a cell 22 Å high, with a shifted 2×2 mesh, and the free adsorbate in a box, spin-polarised, with 1 unpaired electron. The slab has Fermi–Dirac smearing of 0.1 eV.", "the functionals": "Plane-wave PAW DFT, with a dipole correction and Gaussian smearing of 0.2 eV, extrapolated to none. r²SCAN+rVV10 relaxed the slabs at a cutoff of 570 eV with a shifted 2×2 mesh, and their energies are single points with a Γ-centred 3×3 mesh. rev-vdW-DF2, vdW-DF2 and RPBE each relaxed the lowest structure and its references again, with no search of its own (so a looser form may be lower in it) and with the slab scaled to its own lattice, at 510 eV (570 for vdW-DF2). The free adsorbate is in a box, at Γ with 0.01 eV of smearing. The DFT code's cutoffs are the middle of a smooth edge, and its single points have its search for lower electronic states. The slab's runs have no spin, and that with the adsorbate was tested for a magnetic state."}, "known_errors": {"beyond DFT": "This sort of face and adsorbate is unchecked against measurements. In tests of convergence alone, a finer mesh or a higher response cutoff moved the RPA by 0.01 eV (1%) on average.", "the functionals": "Against 5 measured energies of small molecules on RuO₂, IrO₂ and TiN, r²SCAN+rVV10 failed our check. It missed them by 0.47 eV on average (41% of their mean), mostly binding too strongly. The other methods' errors in the energies were 31% in rev-vdW-DF2, 17% in vdW-DF2 and 36% in RPBE. Against the RPA on its own structures, on Cu, Ru, Mo and TiN, r²SCAN+rVV10 bound molecules more strongly by 0.42 eV on average (44%, in 38 cases), and atoms and radicals by 0.45 eV (12%, in 17). rev-vdW-DF2 did so by 21% and 13%. In 70 random cases, two searches that were at least as thorough as this one differed by over 0.05 eV in five (by up to 1.2 eV, or about 50%), and in a sixth only one of them found a minimum with the molecule whole. So a lower structure is missed in a few per cent or more. In 25 cases, 1.3 to 2 times the area moved the energy by 0.02 eV on average (1%), and 0.19 at most. On ten metallic faces two more held layers moved CO's and O's energies by 0.06 eV on average (2%), and by 0.13 at most. "}, "adsorption_energy_eV": {"RPA": -2.05, "r²SCAN+rVV10": -2.25, "rev-vdW-DF2": -2.19, "vdW-DF2": -2.35, "RPBE": -1.96}, "agreement": "All the methods agree on the sign.", "structure": {"about": "In Å, from the slab's nearest atom, with z along the outward normal.", "cell_ang": [[10.77, 0.0, 0.0], [0.0, 10.77, 0.0], [0.0, 0.0, 23.0]], "adsorbate": ["H 0.00 0.00 1.76"], "nearest_atoms_of_the_slab": ["Ti 0.00 0.00 0.00", "N -2.08 -0.42 -0.10", "N 0.42 -2.08 -0.10", "N -0.42 2.08 -0.10", "N 2.08 0.42 -0.10", "Ti -2.48 1.65 -0.22", "Ti -1.65 -2.48 -0.22", "Ti 1.66 2.48 -0.22", "Ti 2.48 -1.65 -0.22", "N 0.00 0.00 -2.22"]}, "run_times": ["the RPA on PBEsol's orbitals, in the DFT code (105 atoms): 211 s on one H200.", "the RPA on PBEsol's orbitals, in the DFT code (104 atoms): 227 s on one H100.", "the RPA on PBEsol's orbitals, for the free adsorbate, in the DFT code (1 atoms): 11 s on one H100."]}